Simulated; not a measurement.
{"material": "amorphous SiO₂/largely crystalline HfO₂ with an oxide layer of 75% Sc and 25% V", "family": "dipole layers between amorphous silica and largely crystalline hafnia", "design": {"dopant": "V", "codopant": "Sc", "share": 75}, "added_cations_1e14_per_cm2": {"Sc": 5.44, "V": 1.81}, "method": "Learned potentials made this structure. NEP89 quenched the two films, and PET-MAD relaxed them, and then, with every mass set to 25 u, melted the middle of the stack at 5000 K, held it at 3200 K for 4.5 ps, cooled it to 1400 K in 9 ps and then to 100 K, and relaxed it. r²SCAN in our DFT code at 500 eV (PAW, Γ point, dipole correction) then relaxed it for up to 12 steps, towards 0.12 eV/Å. Atoms tagged 0 stayed where the potentials put them, and those tagged 2 moved as one body. The undoped stacks' and crystalline oxides' values were calculated beforehand in our DFT code, with the same PAW files. A threshold shift is the vacuum step of a blank, which is the same stack with a layer of HfO₂, less this stack's.", "check_against_measurements": {"summary": "This method missed its check against measured shifts twice. At first, against the stack with no layer, only three of La, Al, Y, Mg and Sc had the right sign, where four were asked. The blank was brought in after that, and Ti, Ta, Sr and three lanthanides were tried, the last with Y standing in for them in the melt. Differences between layers were then 0.32 V off (root mean square), where 0.25 was allowed and predicting no change gives 0.44. Against the blank, ten of the 11 shifts were too negative, and two of the three measured as positive weren't reproduced. The most negative shift was about twice the largest reported for it, and for the four new elements with negative measured shifts, differences were no better than predicting none. So the check supports a large change's direction, and not its size. Most measured doses are unknown, and two values are inferred from abstracts. The other elements, and the gap, thickness and energy, are unchecked.", "properties": {"threshold shift": {"bar": "missed, with differences between layers 0.32 V off, where 0.25 was allowed and predicting no change gives 0.44, and two of three measured positive shifts not reproduced", "least_change_taken_as_resolved": "0.75 V"}}}, "limits": "There is no silicon channel, gate metal or fixed charge, and the layer was put at the interface by hand. The potentials have no explicit long-range electrostatics. PET-MAD's energies favour large dipoles more than r²SCAN's do, so it probably exaggerates differences between layers. The slab's free faces can set its gap. The melt's height is fixed by an assumed volume for each oxide, which the added thickness mostly repeats.", "zero_of_the_shifts": "The blank only adds HfO₂ to HfO₂, which should shift nothing, yet its vacuum step lies 0.26 ± 0.05 V from that of the stack with no layer, for an unknown cause. So the zero of these shifts is unsure by about that much, and those from the blank were mostly more negative than the measured ones. This layer's mean shift is negative from the blank and positive from the stack with no layer, so the calculation doesn't show which way it moves a threshold.", "cells": 126, "threshold_shift_V": {"mean": -0.195, "standard_error": 0.083}, "added_thickness_angstrom": {"mean": 2.513, "standard_error": 0.023}, "slab_gap_r2SCAN_plus_HSE06_opening_eV": {"mean": 3.565, "standard_error": 0.058}, "energy_per_cation_from_crystalline_oxide_eV": {"mean": 0.119, "standard_error": 0.031}, "single_cells_shifts_V": [1.7, -2.8, 0.45, -3.03, 0.4, 1.63, -0.14, -0.72, 0.12, -0.58, 1.01, -0.32, 0.27, -0.09, 0.56, -0.05, -0.45, 1.04, -1.17, -0.14, 0.04, -0.92, -0.37, -1.33, -0.37, -0.37, 0.03, -0.85, -0.43, 0.44, -1.08, -0.98, 0.37, 0.63, 0.06, -0.46, 0.0, -0.23, -0.14, 0.04, 1.32, -0.15, -0.87, -0.68, 0.63, -0.63, 1.94, -0.64, -0.06, -0.01, -0.82, -0.77, -0.14, 0.27, -0.08, 0.69, -1.11, -0.4, -0.64, 0.93, 0.31, 0.13, -0.23, -0.23, 0.1, -2.7, 0.29, -2.26, -0.14, 0.14, -0.78, 0.31, 0.42, -0.86, -1.19, -1.09, -0.65, -1.09, -0.26, -0.69, 0.4, 0.47, -1.71, 0.43, -0.7, -1.19, 0.86, -0.11, 0.14, -2.69, 2.85, 0.08, 0.33, -0.12, -1.65, 0.54, 0.15, -1.38, -0.75, -0.2, 1.34, 0.23, -1.34, -0.12, -0.91, -1.11, -0.35, 0.5, -0.77, -1.19, 1.1, 0.38, 0.43, -0.95, -0.39, -0.52, 0.31, 0.03, -0.13, -0.31, 2.4, -0.04, 1.13, 0.75, 0.35, -1.21], "report": "Means over 126 cells, each ± its standard error. Learned potentials melted, quenched and relaxed them, and r²SCAN relaxed their middles further.\nLeft out: 2 because the gap was under 0.2 eV.\nThreshold shift from the blank: −0.20 ± 0.08 V. Single cells scatter by 0.94 V, with quartiles of −0.74, −0.14 and +0.33 V.\nThat is a dipole of −0.07 ± 0.03 D for each added cation, counted positive where the hafnia's side is positive.\nFrom the stack with no layer, the shift would be +0.07 ± 0.09 V. The check against measurements didn't settle which zero is better. The two zeros give opposite signs here.\nFormal ionic charges on the same atoms, with no electronic screening, would give −0.66 ± 0.36 V from the blank.\nIn 4 of the cells, HSE06 at fixed atoms moves the shift by −0.06 ± 0.03 V. That isn't included.\nMeasured with Sc alone, in other stacks: −0.05 V for a whole film of its oxide, with fixed charge taken out (Adachi et al., ECS Transactions 11(4), 157, 2007).\nNo measured shift was compared for V.\nSc: effective coordination number 4.7, with Sc–O bonds of 2.06 Å. Of its oxygens, 36% also bind Si and 58% Hf. Its depths have a standard deviation of 2.0 Å.\nV: effective coordination number 3.9, with V–O bonds of 1.72 Å. Of its oxygens, 19% also bind Si and 49% Hf. Its depths have a standard deviation of 1.5 Å.\nAgainst the stack with no layer, Si–O–Si bridges change by −1.7 ± 0.2 a cell, and oxygens on just one Si by +3.4 ± 0.4. Against the blank, whose HfO₂ itself opens about two bridges, they change by +0.4 ± 0.2 and −0.7 ± 0.4.\nThickness added to the stack with no layer: +2.51 ± 0.02 Å. The melt was held 2.48 Å taller, by an assumed 34.2 Å³ for each added cation with its oxygen, so this thickness mostly repeats an input.\nGap of the whole slab: 3.57 ± 0.06 eV, against 5.09 in the blank. It is r²SCAN's mean of 2.32 eV, plus the 1.25 eV that HSE06 adds in 4 of the cells.\nIn r²SCAN the highest filled state lies 95% on O, with 36% in the two unmelted outer layers. In r²SCAN the lowest empty state lies 69% on V, 26% on O, with 0% in the two unmelted outer layers. A state's shares are as our DFT code divides it among the atoms, and another division would give other shares.\nEnergy to take in a cation from Sc₂O₃ (space group 206, relaxed in r²SCAN in VASP) and V₂O₅ (space group 59, relaxed in r²SCAN in VASP): +0.12 ± 0.03 eV. It includes what the fast quench leaves in the glass.\nr²SCAN's root mean square force on the melted atoms was 0.19 eV/Å before it relaxed them. The largest force left in a cell has a median of 0.10 eV/Å, and is at most 1.41.", "run_times": ["melt and quench of 2 cells with the learned potential PET-MAD, 64 runs (166 atoms): 2,687 to 6,491 s each on 4 vCPUs (AMD EPYC, Intel Xeon).", "r²SCAN relaxation in our DFT code, 128 runs (166 atoms): 112 to 1,077 s each on 16 vCPUs (AMD EPYC, Intel Xeon).", "HSE06 single point in our DFT code, 4 runs (166 atoms): 555 to 1,062 s each on 16 vCPUs (AMD EPYC, Intel Xeon)."]}